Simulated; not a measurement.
{"material": "amorphous SiO₂/largely crystalline HfO₂ with an oxide layer of 75% P and 25% Zr", "family": "dipole layers between amorphous silica and largely crystalline hafnia", "design": {"dopant": "Zr", "codopant": "P", "share": 75}, "added_cations_1e14_per_cm2": {"P": 5.44, "Zr": 1.81}, "method": "Learned potentials made this structure. NEP89 quenched the two films, and PET-MAD relaxed them, and then, with every mass set to 25 u, melted the middle of the stack at 5000 K, held it at 3200 K for 4.5 ps, cooled it to 1400 K in 9 ps and then to 100 K, and relaxed it. r²SCAN at 500 eV (PAW, Γ point, dipole correction) then relaxed it for up to 12 steps, towards 0.12 eV/Å. Atoms tagged 0 stayed where the potentials put them, and those tagged 2 moved as one body. The undoped stacks' and crystalline oxides' values were calculated beforehand in the DFT code, with the same PAW files. A threshold shift is the vacuum step of a blank, which is the same stack with a layer of HfO₂, less this stack's. In trials with P alone, no chain of bonds joined the silica to the hafnia in 3 of 16 cells. The shift of such a cell is that of two separate faces with the oxide between them, and not of a bonded gate stack.", "check_against_measurements": "This method missed its check: for six elements, differences between mean shifts were 0.32 V off, where 0.25 was allowed and predicting no change gives 0.44. That supports a large change's direction, and not its size. The other quantities are unchecked. No measured shift was compared for P. No measured shift was compared for Zr.", "limits": "There is no silicon channel, gate metal or fixed charge, and the layer was put at the interface by hand. The potentials have no explicit long-range electrostatics. PET-MAD's energies favour large dipoles more than r²SCAN's do, so it probably exaggerates differences between layers. The slab's free faces can set its gap. The melt's height is fixed by an assumed volume for each oxide, which the added thickness mostly repeats.", "note": "This is one small glass. Its step scatters from glass to glass by 0.6 to 1.2 V, depending on the layer, so only the mean of many is a prediction. A state's shares are as the DFT code divides it among the atoms, and another division would give other shares.", "zero_of_the_shifts": "The blank only adds HfO₂ to HfO₂, which should shift nothing, yet its vacuum step lies 0.26 ± 0.05 V from that of the stack with no layer, for an unknown cause. So the zero of these shifts is unsure by about that much, and those from the blank were mostly more negative than the measured ones.", "threshold_shift_of_all_cells_V": {"mean": -0.471, "standard_error": 0.108, "cells": 128, "mean_from_the_stack_with_no_layer": -0.206}, "r2SCAN": {"vacuum_step_hafnia_less_silica_eV": -3.474, "slab_gap_eV": 0.254, "highest_filled_state_shares": {"O": 0.93, "Si": 0.07, "Hf": 0.0, "P": 0.0, "Zr": 0.0}, "lowest_empty_state_shares": {"O": 0.39, "Si": 0.0, "Hf": 0.61, "P": 0.0, "Zr": 0.0}, "threshold_shift_V": 2.079, "largest_force_left_eV_per_angstrom": 0.082, "dopants": {"P": {"effective_coordination_number": 3.92, "oxygen_bond_angstrom": 1.536, "share_of_its_oxygens_on_Si": 0.22, "share_of_its_oxygens_on_Hf": 0.52}, "Zr": {"effective_coordination_number": 4.89, "oxygen_bond_angstrom": 2.083, "share_of_its_oxygens_on_Si": 0.2, "share_of_its_oxygens_on_Hf": 0.4}}, "Si_O_Si_bridges": 44, "oxygens_on_one_Si": 8, "O_O_bonds": 0}, "structure_from_the_learned_potentials": {"cell_angstrom": [10.5, 10.5, 30.0], "elements": "O O Si O Si O O O O O Si Si O O O O O O O Si O O Si O O O O O Si O O O O Si O Si O Si O O Si O O O Si O O O Si O Si Si Si Si Si O O O O O O O O O Si Si Si Si O Si O Si O O O Hf O O O O O O O Hf Hf O O O O O Hf Hf O O O O O O Hf Hf O O Hf O Hf O O Hf Hf O Hf Hf O O Hf O Hf O O Hf O O O O O O Hf O Hf O O Hf O O O Hf O Hf Hf O O Hf Hf O P O O O O O O P O O O O O O P O O O P Zr P O Zr O O P O", "tags": "111011001000011111000100110010101011101010011011010000000011000001111111212212121112222111212211112111111221122112221222212122221122111211222112111111111111111111111111111", "positions_angstrom": [[2.272, 3.768, 12.33], [10.198, 4.718, 9.447], [2.175, 0.521, 9.46], [2.556, 7.418, 8.666], [3.166, 2.522, 12.779], [8.255, 3.902, 12.292], [2.048, 0.667, 7.839], [3.734, 3.728, 5.906], [1.678, 9.519, 9.782], [0.396, 8.59, 7.622], [4.088, 7.032, 8.316], [5.14, 9.681, 6.787], [4.251, 5.845, 7.228], [4.367, 2.42, 11.712], [5.161, 10.474, 11.952], [2.169, 1.272, 12.888], [0.138, 7.36, 9.814], [0.749, 5.674, 11.657], [7.866, 5.01, 7.517], [4.957, 4.532, 6.59], [5.914, 10.472, 7.988], [8.247, 0.019, 9.167], [1.022, 4.642, 8.479], [4.654, 8.32, 7.526], [6.279, 1.527, 10.175], [6.547, 8.993, 10.287], [7.579, 8.41, 7.817], [7.849, 2.363, 8.256], [0.775, 1.098, 11.991], [9.134, 9.117, 5.745], [0.059, 10.223, 12.145], [1.551, 3.405, 7.568], [7.149, 4.242, 9.884], [1.189, 8.236, 8.97], [6.901, 8.908, 13.149], [10.152, 5.994, 10.504], [4.894, 7.886, 11.94], [7.139, 3.821, 8.336], [3.478, 5.832, 11.647], [9.204, 5.132, 5.374], [2.166, 4.989, 11.285], [6.347, 9.361, 5.711], [3.873, 10.435, 6.114], [2.199, 4.767, 9.642], [5.956, 9.087, 11.823], [7.524, 7.031, 5.63], [6.153, 5.599, 11.791], [1.293, 1.483, 10.428], [2.306, 0.413, 6.256], [3.755, 0.707, 9.807], [7.704, 5.474, 5.968], [7.001, 9.549, 8.812], [0.225, 5.644, 5.761], [2.143, 3.384, 6.026], [7.676, 8.526, 6.192], [5.615, 3.677, 7.807], [6.231, 4.824, 5.562], [2.024, 1.841, 5.522], [4.947, 6.611, 9.61], [8.798, 2.081, 10.703], [0.423, 7.21, 5.305], [0.58, 5.734, 7.355], [1.295, 9.807, 5.59], [1.266, 4.502, 5.197], [0.193, 8.676, 6.03], [4.886, 6.451, 11.229], [7.538, 4.96, 11.261], [7.791, 1.489, 9.607], [8.64, 6.13, 11.043], [6.954, 8.455, 14.691], [7.886, 1.522, 13.058], [4.889, 1.146, 10.877], [9.169, 6.938, 22.969], [9.803, 2.556, 17.656], [7.42, 9.691, 24.742], [5.672, 8.402, 24.363], [3.829, 0.26, 21.235], [2.174, 4.419, 22.779], [3.712, 8.336, 20.596], [3.924, 2.009, 24.801], [8.808, 4.434, 18.973], [3.907, 3.07, 20.527], [10.267, 10.31, 18.791], [9.176, 3.16, 24.367], [0.421, 0.575, 23.268], [5.678, 4.41, 22.782], [0.425, 2.009, 24.796], [5.316, 0.51, 19.202], [0.586, 0.413, 21.14], [7.164, 2.893, 20.94], [9.17, 8.403, 24.361], [9.274, 10.055, 20.585], [3.917, 9.693, 24.737], [7.421, 7.251, 24.789], [1.958, 3.245, 18.599], [2.37, 0.763, 19.132], [4.071, 5.616, 21.059], [6.092, 7.74, 20.211], [7.421, 5.82, 23.262], [7.105, 1.484, 19.254], [7.286, 0.143, 20.998], [5.482, 8.929, 15.505], [5.423, 9.596, 20.707], [0.555, 3.196, 20.668], [2.207, 9.703, 20.496], [3.919, 7.253, 24.788], [3.922, 4.448, 24.734], [2.35, 4.327, 20.504], [0.524, 1.712, 19.173], [0.417, 9.694, 24.733], [3.92, 5.822, 23.262], [7.728, 6.768, 19.424], [7.565, 5.437, 21.069], [7.426, 2.006, 24.803], [3.922, 0.575, 23.274], [0.423, 4.449, 24.73], [4.356, 6.889, 19.321], [5.675, 9.661, 22.784], [2.172, 6.941, 22.965], [5.676, 3.157, 24.369], [2.174, 1.689, 22.98], [5.826, 2.98, 18.785], [5.671, 6.935, 22.972], [0.176, 5.702, 21.158], [2.169, 9.665, 22.779], [9.174, 4.414, 22.779], [2.174, 3.16, 24.365], [5.675, 1.686, 22.987], [3.949, 2.021, 18.733], [3.588, 5.074, 18.622], [9.172, 1.689, 22.983], [7.423, 0.572, 23.276], [1.784, 6.249, 19.54], [0.498, 9.042, 16.582], [4.655, 6.75, 16.51], [2.17, 8.405, 24.358], [3.1, 8.853, 16.226], [5.724, 4.245, 20.491], [0.421, 5.824, 23.257], [7.426, 4.447, 24.737], [9.166, 9.664, 22.782], [9.027, 3.686, 20.881], [2.034, 5.024, 17.37], [0.422, 7.253, 24.784], [0.455, 6.825, 20.117], [10.288, 2.381, 12.534], [6.919, 6.821, 14.851], [8.13, 9.104, 15.567], [3.951, 2.679, 14.234], [3.998, 2.222, 16.71], [9.879, 6.803, 19.077], [4.566, 8.287, 16.555], [8.136, 4.256, 16.616], [8.355, 8.718, 19.453], [6.042, 5.628, 18.889], [2.116, 8.67, 18.54], [5.354, 4.125, 15.757], [0.574, 8.218, 20.769], [4.08, 3.31, 15.621], [4.833, 8.598, 18.022], [9.092, 1.682, 20.063], [7.694, 7.124, 17.446], [8.745, 2.382, 12.255], [8.882, 9.242, 17.411], [1.768, 8.417, 17.086], [1.775, 6.911, 16.809], [6.599, 5.701, 16.399], [2.833, 4.219, 15.774], [0.017, 4.86, 17.144], [9.321, 4.007, 17.54], [7.814, 0.346, 17.807]]}, "structure_after_r2SCAN": {"cell_angstrom": [10.5, 10.5, 30.0], "elements": "O O Si O Si O O O O O Si Si O O O O O O O Si O O Si O O O O O Si O O O O Si O Si O Si O O Si O O O Si O O O Si O Si Si Si Si Si O O O O O O O O O Si Si Si Si O Si O Si O O O Hf O O O O O O O Hf Hf O O O O O Hf Hf O O O O O O Hf Hf O O Hf O Hf O O Hf Hf O Hf Hf O O Hf O Hf O O Hf O O O O O O Hf O Hf O O Hf O O O Hf O Hf Hf O O Hf Hf O P O O O O O O P O O O O O O P O O O P Zr P O Zr O O P O", "tags": "111011001000011111000100110010101011101010011011010000000011000001111111212212121112222111212211112111111221122112221222212122221122111211222112111111111111111111111111111", "positions_angstrom": [[2.27, 3.871, 12.291], [10.194, 4.705, 9.453], [2.158, 0.505, 9.45], [2.556, 7.418, 8.666], [3.172, 2.606, 12.611], [8.266, 3.95, 12.275], [2.048, 0.667, 7.839], [3.734, 3.728, 5.906], [1.661, 9.513, 9.793], [0.396, 8.59, 7.622], [4.088, 7.032, 8.316], [5.14, 9.681, 6.787], [4.251, 5.845, 7.228], [4.283, 2.484, 11.466], [5.054, 10.51, 11.878], [2.204, 1.38, 12.908], [0.112, 7.362, 9.782], [0.704, 5.736, 11.647], [7.866, 5.01, 7.517], [4.957, 4.532, 6.59], [5.914, 10.472, 7.988], [8.244, 0.003, 9.212], [1.022, 4.642, 8.479], [4.654, 8.32, 7.526], [6.28, 1.512, 10.152], [6.443, 8.967, 10.206], [7.579, 8.41, 7.817], [7.849, 2.363, 8.256], [0.786, 1.099, 12.026], [9.134, 9.117, 5.745], [0.083, 10.265, 12.263], [1.551, 3.405, 7.568], [7.125, 4.234, 9.885], [1.189, 8.236, 8.97], [7.092, 9.204, 12.84], [10.113, 6.01, 10.471], [4.992, 7.898, 12.036], [7.139, 3.821, 8.336], [3.42, 5.983, 11.654], [9.204, 5.132, 5.374], [2.138, 5.096, 11.263], [6.347, 9.361, 5.711], [3.873, 10.435, 6.114], [2.192, 4.827, 9.638], [5.92, 9.17, 11.718], [7.524, 7.031, 5.63], [6.112, 5.574, 11.803], [1.343, 1.486, 10.455], [2.306, 0.413, 6.256], [3.759, 0.645, 9.699], [7.704, 5.474, 5.968], [7.001, 9.549, 8.812], [0.225, 5.644, 5.761], [2.143, 3.384, 6.026], [7.676, 8.526, 6.192], [5.615, 3.677, 7.807], [6.231, 4.824, 5.562], [2.024, 1.841, 5.522], [4.939, 6.647, 9.636], [8.765, 2.066, 10.746], [0.423, 7.21, 5.305], [0.58, 5.734, 7.355], [1.295, 9.807, 5.59], [1.266, 4.502, 5.197], [0.193, 8.676, 6.03], [4.88, 6.494, 11.25], [7.514, 4.974, 11.245], [7.798, 1.487, 9.61], [8.594, 6.159, 10.996], [7.145, 8.8, 14.368], [7.939, 1.638, 13.174], [4.847, 1.16, 10.755], [9.295, 7.34, 22.524], [9.931, 2.952, 17.243], [7.546, 10.093, 24.298], [5.798, 8.804, 23.918], [3.957, 0.666, 20.785], [2.3, 4.82, 22.334], [3.856, 8.746, 20.17], [4.05, 2.41, 24.357], [8.939, 4.85, 18.537], [4.049, 3.482, 20.125], [10.451, 10.688, 18.394], [9.302, 3.561, 23.922], [0.547, 0.976, 22.824], [5.804, 4.812, 22.338], [0.551, 2.41, 24.351], [5.484, 0.91, 18.784], [0.728, 0.814, 20.718], [7.316, 3.31, 20.516], [9.296, 8.805, 23.917], [9.404, 10.483, 20.144], [4.043, 10.094, 24.292], [7.547, 7.652, 24.345], [2.11, 3.637, 18.186], [2.494, 1.143, 18.698], [4.21, 6.028, 20.624], [6.221, 8.13, 19.777], [7.547, 6.221, 22.818], [7.262, 1.897, 18.819], [7.418, 0.565, 20.578], [5.67, 9.307, 15.142], [5.562, 9.988, 20.261], [0.696, 3.603, 20.231], [2.33, 10.083, 20.04], [4.045, 7.654, 24.344], [4.048, 4.85, 24.29], [2.496, 4.73, 20.039], [0.662, 2.114, 18.727], [0.543, 10.096, 24.289], [4.046, 6.223, 22.818], [7.871, 7.161, 19.007], [7.694, 5.845, 20.651], [7.552, 2.408, 24.359], [4.048, 0.976, 22.83], [0.549, 4.851, 24.286], [4.481, 7.296, 18.866], [5.801, 10.063, 22.34], [2.298, 7.343, 22.52], [5.802, 3.558, 23.925], [2.3, 2.09, 22.536], [5.959, 3.385, 18.376], [5.797, 7.337, 22.528], [0.226, 6.115, 20.707], [2.295, 10.066, 22.334], [9.3, 4.815, 22.335], [2.3, 3.562, 23.92], [5.801, 2.087, 22.543], [4.096, 2.379, 18.372], [3.704, 5.469, 18.197], [9.298, 2.091, 22.538], [7.549, 0.973, 22.831], [1.917, 6.637, 19.146], [0.667, 9.393, 16.204], [4.795, 7.148, 16.186], [2.296, 8.806, 23.914], [3.268, 9.239, 15.807], [5.863, 4.645, 20.054], [0.547, 6.225, 22.812], [7.552, 4.849, 24.293], [9.292, 10.066, 22.338], [9.18, 4.103, 20.434], [2.186, 5.373, 16.896], [0.548, 7.655, 24.34], [0.579, 7.224, 19.669], [10.319, 2.46, 12.51], [7.066, 7.169, 14.529], [8.319, 9.444, 15.236], [4.169, 2.868, 13.937], [4.165, 2.57, 16.39], [10.046, 7.227, 18.585], [4.729, 8.69, 16.167], [8.283, 4.638, 16.188], [8.524, 9.072, 19.117], [6.17, 6.019, 18.462], [2.316, 9.007, 18.117], [5.515, 4.448, 15.389], [0.714, 8.598, 20.348], [4.261, 3.606, 15.252], [4.993, 9.036, 17.627], [9.242, 2.1, 19.636], [7.838, 7.498, 17.061], [8.779, 2.429, 12.281], [9.092, 9.564, 17.024], [1.95, 8.771, 16.654], [1.97, 7.269, 16.376], [6.714, 6.041, 16.032], [3.019, 4.528, 15.358], [0.171, 5.243, 16.727], [9.465, 4.405, 17.103], [8.003, 0.655, 17.505]]}, "run_times": ["melt and quench of 2 cells with the learned potential PET-MAD, 64 runs (171 atoms): 2,041 to 5,690 s each on 4 vCPUs (AMD EPYC, Intel Xeon).", "r²SCAN relaxation, 128 runs (171 atoms): 149 to 889 s each on 16 vCPUs (AMD EPYC, Intel Xeon).", "HSE06 single point, 4 runs (171 atoms): 454 to 640 s each on 16 vCPUs (AMD EPYC, Intel Xeon)."]}